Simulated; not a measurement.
{"formula": "Nb7Co6", "space_group": "R-3m", "property": "magnetic ground state among collinear orders", "method": {"name": "r²SCAN", "program": "dft", "known_error": "On metals of V to Ni other than oxides and halides in our tests, it told rightly whether a magnet has a net moment or is an antiferromagnet in 82 of 96, made strong magnets' net moments 14% too large on average, and gave moments to 13 of 22 that have no magnetic order."}, "notes": ["The moments are spins alone, and a site's is that within a sphere whose radius is about 0.4 of its atom's shortest bond.", "A label such as Nb3 counts that element's sites, in the structure's order.", "r²SCAN puts the magnetic metals Cr, Fe and Co too low in energy beside many of their compounds, so one that has been made can seem unstable, most of all where that element is among its competing phases.", "r²SCAN can give a metal moments that are too large, or that the real one lacks, and can choose the wrong order."], "caution": "Some of these results are doubtful; see the notes after them.", "structure": {"cell": {"a": 4.969, "c": 26.214}, "sites": [["Nb", "3a", 0, 0, 0], ["Nb", "6c", 0, 0, 0.1654], ["Nb", "6c", 0, 0, 0.3464], ["Nb", "6c", 0, 0, 0.4505], ["Co", "18h", 0.1626, 0.8374, 0.7452]], "relaxed_in": "r²SCAN", "starting_structure": "a calculated one from the Materials Project"}, "values": {"magnetic_order": "antiferromagnetic", "kind_of_order_is_decided_in_this_method": true, "net_moment_μB_per_formula_unit": 0.0, "site_moments_μB": {"Nb3": [0.04, -0.04], "Nb4": [0.05, -0.05], "Co": [1.16, -1.16, 0.98, -0.98]}, "list_of_orders": [{"order": "parallel spins (1.4 μB on Co)", "energy_meV_per_magnetic_atom": 0}, {"order": "spins opposed in none of the Co–Co pairs at 2.40 Å, none at 2.53 Å, all at 4.43 Å and none at 4.74 Å", "energy_meV_per_magnetic_atom": 2.9}, {"order": "spins opposed in none of the Co–Co pairs at 2.40 Å, none at 2.53 Å, all at 4.43 Å and all at 4.74 Å", "energy_meV_per_magnetic_atom": 5.2}, {"order": "spins opposed in none of the Co–Co pairs at 2.40 Å, none at 2.53 Å, none at 4.43 Å and all at 4.74 Å (1.3 μB on Co)", "energy_meV_per_magnetic_atom": 5.9}, {"order": "the ground state's order (spins opposed in 2/3 of the Co–Co pairs at 2.40 Å, 2/3 at 2.53 Å, 1/3 at 4.43 Å and all at 4.74 Å)", "energy_meV_per_magnetic_atom": 11.5}]}, "ground_state": {"method": "r²SCAN", "program": "dft", "energy_above_hull_meV_per_atom": 41}, "notes_on_the_results": {"notes": ["By their coarse meshes of k-points, the list's energies can be several meV off.", "Spins are opposed in 2/3 of the Co–Co pairs at 2.42 Å and in 2/3 at 2.54 Å.", "This is the lowest state found from 15 collinear starts. The list's distances and energies, per Co, are from rougher runs with fewer k-points, on the structure relaxed from parallel spins. With the two compared states relaxed and with the full k-points, this state lies 14.8 meV per Co below parallel spins. The list leaves out further states, from +7.0 up.", "In its magnetic order, a distortion strains the crystal by up to 1.7% and shifts atoms by up to 0.01 Å, which is averaged out in the structure that is given."]}}